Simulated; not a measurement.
{"formula": "Ge5As2Te8", "space_group": "P-3m1", "property": "a calculation that gave no result", "of": {"calculation": "a search for hops in a learned potential", "settings": {"ion": "Te", "by": "interstitial"}}, "method": {"name": "a search for hops in a learned potential, for the crystal as relaxed in r²SCAN+rVV10", "program": "UPET 0.3.1, and the DFT code"}, "caution": "The crystal's structure or ground state is in some doubt; see the notes after the results.", "structure": {"cell": {"a": 4.149, "c": 27.005}, "sites": [["Ge", "1a", 0, 0, 0], ["Ge", "2d", "1/3", "2/3", 0.1286], ["Ge", "2d", "1/3", "2/3", 0.7424], ["As", "2c", 0, 0, 0.3884], ["Te", "2c", 0, 0, 0.1922], ["Te", "2d", "1/3", "2/3", 0.3201], ["Te", "2d", "1/3", "2/3", 0.5552], ["Te", "2d", "1/3", "2/3", 0.9359]], "relaxed_in": "r²SCAN+rVV10", "starting_structure": "a calculated one from the Materials Project"}, "ground_state": {"method": "r²SCAN+rVV10", "program": "dft", "energy_above_hull_meV_per_atom": 37, "magnetic_order": "none"}, "notes_on_the_results": {"notes": ["No barrier is given for interstitial Te, since the search in the learned potential failed to reach the saddle of a hop that may decide the barrier, and a second search, in PET-OMat, gave no sound path either. So DFT had no sound path to calculate. The search ran in the learned potential PET-MAD, in a supercell of 60 atoms that repeats every 8.3 Å, with the crystal's lattice held. The interstitial and its saddles were then relaxed again in a cell of 240 atoms (16.6 Å), whose energies are given. In PET-MAD the perfect supercell is slightly unstable: relaxed from small random shifts, its atoms end up to 0.21 Å from their sites, and its energy falls by 4.8 meV per atom, or 0.29 eV in all. The hops are those of the distorted supercell, with one of each kind standing for the rest. The interstitial can rest in several forms. Form A is a pair of Te atoms 2.80 Å apart that share one Te3 site. Form B, which is as low, is a pair of Te atoms 2.71 Å apart that share one Te3 site (1 atom of As has moved 1.1 Å). Form C, which is as low, is a pair of Te atoms 2.64 Å apart that share one Te3 site (1 atom of As has moved 1.1 Å). Energies are counted from the interstitial's lowest form. The interstitial's lowest hops are one from form A to form A, of 0.97 Å along a, with its saddle at 0.15 eV; one from form A to form A, in which 2 atoms move together, by 1.04 and 1.04 Å, at 0.18 eV; one from form A to form A, in which 3 atoms move together, by 1.12, 1.12 and 0.97 Å, at 0.18 eV. Of 22 candidate hops, 3 were followed to a saddle. As the potential relaxes them, without DFT, the hops that it followed to a saddle cross the crystal in the ab plane at 0.18 eV, which is at best an upper limit. That figure doesn't count as a value. Halfway along, and roughly relaxed by the potential in the smaller cell, one hop whose saddle wasn't reached lies at 0.19 eV. The search broke down there, so that is no result. The search was then repeated with PET-OMat as the potential. Halfway along, and roughly relaxed by the potential in the smaller cell, 2 hops whose saddles weren't reached lie at 0.08 eV and 0.26 eV. The search broke down there, so that is no result. Every barrier, place, length and energy here, but the perfect crystal's, comes from structures that the learned potential relaxed and DFT didn't. Fixed settings of the search for hops, unless a run says otherwise: BFGS relaxes the defect's forms to 0.015 eV/Å or for 150 steps, whichever comes first. Each hop is first relaxed halfway along, in up to 5 of the roomiest ways past the atoms in between. Only hops that may bear on a barrier, and a few more, get a band, by one of those ways. Another way gets one only if its middle lies below that band's top, so a lower way can be missed. A band starts with 5 to 9 images between its ends, and has springs of 1 eV/Å² and the improved tangent. FIRE moves it to 0.3 eV/Å or for 25 steps, and then, with its top image climbing and looser limits for the others, to 0.04 eV/Å or for 80 steps. A band that passes a resting place is split there. A top image that hasn't settled is then moved on its own, by BFGS. A hop is given up if its ends relax to other places, if over 0.12 eV/Å is left on its top image, or if an atom jumps over 2.2 Å between images. In a larger cell BFGS relaxes each form and saddle to 0.01 eV/Å or for 110 steps, with a saddle kept from moving along its band. Any band still running 120 minutes into the search is stopped, and so is any relaxation at 180 minutes. Within one search, any second potential only recalculates the energies, with no atom moved, and its figures aren't given here.", "The remaining notes are on the crystal's structure and ground state.", "Learned potentials relaxed some other structures of this formula and put them higher, and DFT didn't calculate them, so one may still be lower.", "The ground state's bands, in r²SCAN+rVV10, touch or overlap only slightly, and that functional can close a real gap."]}, "run_times": {"this_calculation": ["The learned potential PET-MAD, relaxations and nudged elastic bands for an interstitial's hops, then single points of the smaller cell in PET-OMat (61 atoms, at least 3 paths, minima and saddles relaxed again with 241 atoms): 8.9 min on 16 vCPUs (AMD EPYC).", "The learned potential PET-OMat, relaxations and nudged elastic bands for an interstitial's hops, then single points of the smaller cell in PET-MAD (61 atoms, at least 1 path, minima and saddles relaxed again with 241 atoms): 9.2 min on 16 vCPUs (AMD EPYC).", "Together these used 4.8 vCPU-hours."]}}